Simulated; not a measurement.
{"formula": "MnFeAl", "space_group": "I4mm", "property": "magnetic ordering temperature, exchange couplings and magnons", "method": {"name": "r²SCAN linear response, with a classical Monte Carlo", "program": "The DFT code and UppASD 6.0.2"}, "notes": ["The spins are turned slightly, with all the electrons free to relax, and the energy is mapped on E = −Σ J e·e over pairs of unit vectors, so a positive J favours parallel spins.", "The model leaves out anisotropy, which can hold a collinear order against a small gain.", "The Curie–Weiss temperature is much rougher than an ordering temperature, and can have the wrong sign where couplings compete.", "A coupling's neighbours are the number of such pairs that an atom of its first site has, on average.", "The remaining notes are on the crystal's structure and ground state.", "r²SCAN puts the magnetic metals Cr, Fe and Co too low in energy beside many of their compounds, so one that has been made can seem unstable, most of all where that element is among its competing phases.", "r²SCAN can give a metal moments that are too large, or that the real one lacks, and can choose the wrong order.", "r²SCAN's large moments on Mn made several metals' volumes over 5% too large in our tests."], "caution": "Some of these results are doubtful; see the notes after them.", "values": {"curie_temperature_K": null, "mean_field_temperature_K": null, "curie_weiss_temperature_K": 671, "model_keeps_the_order": false, "magnon_bandwidth_meV": null, "mean_spins_with_what_they_induce_μB": {"Mn": 3.31, "Fe": 2.48}, "chief_couplings": [{"pair": "Mn–Fe", "distance_Å": 2.57, "neighbours": 4, "J_meV": 30.5}, {"pair": "Mn–Fe", "distance_Å": 2.88, "neighbours": 1, "J_meV": 99.4}, {"pair": "Mn–Fe", "distance_Å": 4.2, "neighbours": 4, "J_meV": 3.2}, {"pair": "Mn–Fe", "distance_Å": 5.03, "neighbours": 8, "J_meV": -10.3}, {"pair": "Mn–Mn", "distance_Å": 3.05, "neighbours": 4, "J_meV": 0.8}, {"pair": "Mn–Mn", "distance_Å": 4.32, "neighbours": 4, "J_meV": 10.6}, {"pair": "Mn–Mn", "distance_Å": 4.79, "neighbours": 8, "J_meV": -7.7}, {"pair": "Fe–Fe", "distance_Å": 3.05, "neighbours": 4, "J_meV": 19.5}, {"pair": "Fe–Fe", "distance_Å": 4.32, "neighbours": 4, "J_meV": -17.3}]}, "structure": {"cell": {"a": 3.054, "c": 8.542}, "sites": [["Mn", "2a", 0, 0, 0], ["Fe", "2a", 0, 0, 0.337], ["Al", "2a", 0, 0, 0.6789]], "relaxed_in": "r²SCAN", "starting_structure": "a calculated one from the Alexandria database"}, "ground_state": {"method": "r²SCAN", "program": "dft", "energy_above_hull_meV_per_atom": 96, "magnetic_order": "ferromagnetic"}, "notes_on_the_results": {"notes": ["In this calculation it is a metal.", "All of one atom's couplings add up to: Mn +176, Fe +185 meV. The model fades them out between 12 and 24 Å, and each sum is of the faded ones, though the chief couplings are given whole. Couplings that aren't listed change these sums markedly.", "Cooled in UppASD, the model ends in a spiral with a period of about 15 Å, 19 meV per spin below this order. That gain is 17.7% of the cooled state's energy. In that state the Mn–Fe pairs at 2.57 Å that are parallel in this order have a mean cosine of 0.00, and the Mn–Fe pairs at 5.03 Å that are parallel in this order have a mean cosine of 0.00.", "In a classical Monte Carlo (UppASD) the cooled state orders at 512 K, against 851 K in mean field. Since that state isn't the collinear order that was calculated, neither of its temperatures is given as a value. Couplings from small turns may not hold so far from the calculated order, so they suggest only that turning some spins would lower it.", "The response is on a k-mesh of 2,048 points, with a smearing of 0.1 eV.", "A metal's distant couplings converge slowly. In our test on 142 metals of up to 16 atoms, by the force theorem, a k-mesh 1.5 times as fine, with the couplings faded out by 36 Å, changed the mean-field temperature by a median 1%. It changed those stiffnesses and magnon speeds that we would give as values by a median 3%, and one in ten by over 14%, and it reversed the order's stability against small turns in 9 of the metals.", "The remaining notes are on the crystal's structure and ground state.", "The crystal's relaxation moved far from the starting structure.", "The search of magnetic orders also led to another form, with space group Imm2 and 13.26 Å³ per atom, which is 29 meV per atom lower.", "Another structure of this formula, one from Alexandria in space group P4/nmm, lies 52 meV per atom below the crystal."]}, "run_times": {"this_property": ["r²SCAN single point (3 atoms, 400 k-points, spin-polarised, light settings): 5 s on 4 vCPUs (AMD EPYC).", "r²SCAN single point with exchange couplings (3 atoms, 2,048 k-points, spin-polarised): 8.7 min on 4 vCPUs (Intel Xeon).", "UppASD, classical Heisenberg Monte Carlo temperature scan with the model's ground state (2 spins and 2,930 couplings per cell, supercells of some thousands of spins): 10 min on 4 vCPUs (AMD EPYC).", "Together these used 77 vCPU-minutes."]}}